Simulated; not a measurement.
{"formula": "MgGa2SnAs4", "space_group": "I-42m", "property": "point defect", "of": {"defect": "Li on Mg's site"}, "method": {"name": "HSE06 supercell at one k-point, with the atoms held where r²SCAN+rVV10 left them after a search in PBEsol, and corrected for its size", "program": "VASP 6.6.1, with our DFT code for the band gap and the permittivities, and pydefect 0.10.1 for the correction", "known_error": "Only two deep acceptors' levels were checked, which were 0.06 and 0.13 eV deeper than measured."}, "notes": ["Charges from +1 to −1 were calculated, in a supercell of 48 atoms whose images lie 10.9 Å apart. There, at one mean-value k-point, away from Γ, VASP relaxed eight defect structures with PBEsol, and then, with r²SCAN+rVV10, the best at each charge that the defect held. A relaxation stops, often at its first step in the second functional, once it is predicted to gain under 4 meV more in the first or 8 meV in the second, and that gain is counted. One that runs out of steps may have up to 50 meV left. The size correction (after Kumagai and Oba) uses a static permittivity of 13.2 to 13.4 by axis.", "Only the nearest neighbours are listed, so longer bonds may be left out.", "A shallow level's depth isn't the hybrid's own, since the model takes its mass and permittivity from the study in r²SCAN.", "The remaining notes are on the crystal's structure and ground state.", "With spin–orbit coupling a gap in r²SCAN+rVV10 is usually too narrow, so it needn't be nearer the real one than the gap without."], "caution": "Some of these results are doubtful; see the notes after them.", "structure": {"cell": {"a": 5.819, "c": 11.735}, "sites": [["Mg", "2a", 0, 0, 0], ["Ga", "4d", 0, 0.5, 0.25], ["Sn", "2b", 0, 0, 0.5], ["As", "8i", 0.2471, 0.2471, 0.1333]], "relaxed_in": "r²SCAN+rVV10", "starting_structure": "a calculated one from the Alexandria database"}, "values": {"host_band_gap_eV": 1.17, "stable_charges": [0, -1], "transition_levels": [{"charges": "0/-1", "above_valence_band_eV": 0.03, "below_conduction_band_eV": 1.14, "kind": "shallow acceptor"}]}, "ground_state": {"method": "r²SCAN+rVV10", "program": "our DFT code", "energy_above_hull_meV_per_atom": 24, "magnetic_order": "none"}, "notes_on_the_results": {"notes": ["VASP then ran HSE06 on two of the defect's structures and on the perfect cell, with the atoms held. Those are the states that were stable in r²SCAN or might become so, and the hybrid hasn't tested any other charge. The valence-band top is the perfect cell's highest level, moved by r²SCAN's step from its k-point to the true top, and the gap of 1.2 eV is HSE06's by our DFT code. These values leave out spin–orbit coupling, which narrows the ground state's gap by 0.10 eV.", "As the Fermi level rises through the gap, the defect's charge goes from 0 to −1. (0/−1) is shallow: no deeper state of its hole was found, and a hydrogen-like model with a calculated band mass of 0.36 free-electron masses binds it by roughly 0.028 eV. No positive state was found to be stable in the gap.", "Counting from the valence-band top, the study from r²SCAN+rVV10's energies, in the same gap, has (0/−1) shallow, about 0.028 eV from the valence-band top by a hydrogen-like model.", "At a charge of −1, it has 4 As at 2.45 Å, where Mg had 4 As at 2.57 Å.", "In HSE06 some of the charge is in a band at a charge of 0, so that state is left out.", "These further numbers aren't settled. A state at a charge of 0 isn't counted, since some of the charge is in a band. If it is counted, then by HSE06's own states, at 0 and −1, (0/−1) lies 0.04 eV above the valence-band top. The energy of so spread a hole depends on the cell. At its one k-point, the perfect crystal's highest filled level lies 0.37 eV below the valence-band top, and the hole gains up to 0.11 eV by exchange with itself.", "The remaining notes are on the crystal's structure and ground state.", "At its size, the gap in r²SCAN+rVV10 is typically 20 to 40% too narrow, by our tests, and can be under half the real one."]}, "run_times": {"this_property": ["Our DFT code, r²SCAN single point, 2 runs (8 atoms): 5 s (75 k-points) and 13 s (200 k-points) on 4 vCPUs (Intel Xeon).", "Our DFT code, r²SCAN single point with band energies, 3 runs (8 atoms): from 6 s (5×5×5 k-mesh, bands at 4 k-points) to 12 s (147 k-points, bands at 70 k-points) on 4 vCPUs, summing to 28 s.", "Our DFT code, HSE06 single point with band energies (8 atoms, 75 k-points, bands at 1 k-point): 58 s on 16 vCPUs (Intel Xeon).", "Our DFT code, r²SCAN DFPT Γ-point phonons, permittivity and Born charges with their ground state (8 atoms, 147 k-points, further k-points of its own for the field's response): 62 s on 16 vCPUs (AMD EPYC).", "pydefect, finite-size charge corrections, 8 runs: 2 s each on 4 vCPUs (Intel Xeon), summing to 16 s.", "Its runs, timed or not, include those on the perfect crystal, and the semilocal search for the defect's structures."]}}